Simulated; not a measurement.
{"material": "Ru₂P on ZnSe(001)", "family": "metallic compounds on III–V and II–VI semiconductors", "design": {"semiconductor": "ZnSe", "face": "(001)", "contact": "Ru2P"}, "name": "Ru₂P on ZnSe(001)", "semiconductor": "ZnSe", "semiconductor_face": "(001)", "contact": "Ru2P", "contact_structure": "relaxed from COD 9009203", "contact_space_group": "Pnma", "spin": "none, so any magnetic order is left out", "terminating_element": null, "segregated_element": null, "method": "Periodic cells of alternating semiconductor and contact, each with two interfaces and its own orientation of the contact, which takes the strain. The learned potential PET-MAD chose each cell's endings and arrangement. Our DFT code then relaxed all but the semiconductor's middle in r²SCAN (PAW, 480 eV). A barrier joins r²SCAN's Fermi level to the bulk's HSE06 band edges through the electrostatic potential in that middle, with spin–orbit coupling in the valence edge. It and the interface energy are means of the cell's two interfaces. The interface energy is against the bulk semiconductor and the strained contact, whose strain energy is the learned potential's, at the chemical potentials given, which are in the middle of any range that is left free, and against the pure element for any added atoms. That with no reservoir has each cell at the potentials that favour it least, of those that the two crystals allow. A relaxation has settled once its forces are under 0.12 eV/Å and the next step promises under 0.03 eV, or once they are under 0.35 eV/Å and two steps have gained under 0.03 eV.", "check_against_measurements": {"summary": "This method failed its comparison with measurements on such contacts. Against 47 published barriers of cleanly laid contacts on III–V crystals, nearly all pure metals and two on an antimony-covered face, it was 0.30 eV off (root mean square), and 0.19 eV too low on average. The difference between two contacts on one crystal was 0.22 eV off, which is worse than the 0.17 eV of predicting none, though the difference between two semiconductors under one metal did beat that. These compounds, the ordered alloys and interface energies are unchecked. So these values are this method's, and aren't known to be a real contact's.", "properties": {}}, "notes": ["every interface is clean and at 0 K; the search lets the outer 3 to 4 Å of each crystal mix, which for a reactive metal can take up most or all of the contact, as that may be only 11 Å thick", "the search is short and can miss the lowest arrangement, and the barriers have no image lowering or band bending", "the k-mesh is shifted to leave out the zone's centre, so states at a band's very edge aren't sampled; a negative barrier means that the Fermi level lies in the band, and its size is rough", "VASP supplied the band edges' small steps from the k-mesh to the true extrema, and the spin–orbit shift", "the comparison with measurements above has no II–VI crystal; in a separate one, electron barriers on ZnS, ZnTe and CdTe were nearly 0.4 eV too low"], "caution": "Some of these results are doubtful; see the notes after them.", "electron_barrier_eV": 1.25, "hole_barrier_eV": 1.04, "hse06_band_gap_eV": 2.29, "interface_energy_J_per_m2": 1.14, "interface_energy_with_no_reservoir_J_per_m2": 1.8, "values_are": "means over the cells", "cells_without_a_result": 0, "barrier_standard_error_eV": 0.16, "barrier_standard_error_is": "from the difference between a cell's two interfaces", "chemical_potentials_against_the_elements_eV": {"Zn": -0.85, "Se": -0.85, "Ru": -0.33, "P": -0.66}, "cells": [{"contact_face": "(011)", "contact_strains_percent": [2.8, 0.4], "area_angstrom2": 96.3, "formula": "P32Ru55Se54Zn48", "electron_barrier_eV": 1.26, "hole_barrier_eV": 1.04, "interface_energy_J_per_m2": 1.11, "k_mesh": [4, 2, 1], "largest_force_eV_per_angstrom": 0.046, "relaxation_settled": true, "thickest_mixed_layer_angstrom": 0.0, "contact_atoms": 87, "contact_atoms_over_3.6_angstrom_from_the_semiconductors": 61, "structure_from_the_learned_potential": {"lattice_angstrom": [[8.015, 0.0, 0.0], [0.0, 12.022, 0.0], [-2.178, -3.933, 37.526]], "species": ["Ru", "Ru", "Ru", "Ru", "Ru", "Ru", "Ru", "Ru", "Ru", "Ru", "Ru", "Ru", "P", "P", "P", "P", "P", "P", "P", "P", "Ru", "Ru", "Ru", "Ru", "Se", "Se", "Se", "Se", "Se", "Se", "Zn", "Zn", "Zn", "Zn", "Zn", "Zn", "Se", "Se", "Se", "Se", "Se", "Se", "Zn", "Zn", "Zn", "Zn", "Zn", "Zn", "Se", "Se", "Se", "Se", "Se", "Se", "Zn", "Zn", "Zn", "Zn", "Zn", "Zn", "Se", "Se", "Se", "Se", "Se", "Se", "Zn", "Zn", "Zn", "Zn", "Zn", "Zn", "Se", "Se", "Se", "Se", "Se", "Se", "Zn", "Zn", "Zn", "Zn", "Zn", "Zn", "Se", "Se", "Se", "Se", "Se", "Se", "Zn", "Zn", "Zn", "Zn", "Zn", "Zn", "Se", "Se", "Se", "Se", "Se", "Se", "Zn", "Zn", "Zn", "Zn", "Zn", "Zn", "Se", "Se", "Se", "Se", "Se", "Se", "Zn", "Zn", "Zn", "Zn", "Zn", "Zn", "Se", "Se", "Se", "Se", "Se", "Se", "Ru", "Ru", "Ru", "Ru", "P", "P", "P", "P", "Ru", "Ru", "P", "P", "P", "Ru", "P", "Ru", "Ru", "Ru", "Ru", "Ru", "Ru", "Ru", "Ru", "Ru", "Ru", "Ru", "Ru", "P", "P", "P", "P", "P", "P", "P", "P", "Ru", "Ru", "Ru", "Ru", "Ru", "Ru", "Ru", "Ru", "Ru", "Ru", "Ru", "Ru", "Ru", "Ru", "Ru", "Ru", "P", "P", "P", "P", "P", "P", "P", "P", "Ru", "Ru", "Ru", "Ru"], "cartesian_positions_angstrom": [[4.666, 2.582, -15.924], [0.677, 5.482, -15.937], [4.626, 8.506, -15.825], [0.611, 11.518, -15.802], [3.542, 5.832, -15.295], [7.55, 2.182, -15.278], [3.474, 11.809, -15.222], [7.49, 8.238, -15.238], [6.136, 4.676, -14.686], [2.124, 3.373, -14.676], [6.082, 10.672, -14.6], [2.081, 9.359, -14.612], [1.791, 1.077, -14.272], [5.808, 6.961, -14.287], [5.879, 0.96, -14.266], [1.876, 7.061, -14.29], [4.188, 3.934, -13.806], [0.175, 4.106, -13.81], [4.116, 9.971, -13.712], [0.116, 10.067, -13.717], [3.912, 1.757, -13.354], [7.922, 6.282, -13.359], [7.895, 0.305, -13.197], [3.893, 7.71, -13.209], [0.011, 2.124, -11.472], [4.02, 5.897, -11.474], [7.959, 10.406, -11.36], [3.952, 9.63, -11.36], [4.044, 1.478, -11.052], [0.031, 6.542, -11.052], [1.904, 1.985, -9.968], [5.912, 6.026, -9.966], [1.945, 10.032, -9.935], [5.957, 10.001, -9.935], [2.146, 6.04, -9.945], [6.158, 1.974, -9.938], [2.012, 4.008, -8.549], [6.019, 4.007, -8.546], [1.983, 12.008, -8.488], [5.987, 8.027, -8.487], [2.026, 8.049, -8.486], [6.033, 11.985, -8.484], [0.008, 4.014, -7.116], [4.013, 4.002, -7.116], [4.008, 0.012, -7.09], [8.014, 8.003, -7.092], [8.018, 11.977, -7.045], [4.008, 8.06, -7.044], [4.007, 2.015, -5.676], [4.007, 6.012, -5.684], [4.007, 10.052, -5.644], [-0.0, 2.002, -5.684], [0.0, 6.0, -5.676], [0.0, 9.984, -5.644], [6.011, 10.018, -4.25], [6.011, 2.004, -4.25], [6.011, 6.011, -4.25], [2.004, 10.018, -4.25], [2.004, 2.004, -4.25], [2.004, 6.011, -4.25], [6.011, 12.022, -2.834], [6.011, 4.007, -2.834], [6.011, 8.014, -2.834], [2.004, 12.022, -2.834], [2.004, 4.007, -2.834], [2.004, 8.014, -2.834], [0.0, 8.014, -1.417], [0.0, 0.0, -1.417], [0.0, 4.007, -1.417], [4.007, 8.014, -1.417], [4.007, 0.0, -1.417], [4.007, 4.007, -1.417], [0.0, 10.018, 0.0], [0.0, 2.004, 0.0], [0.0, 6.011, 0.0], [4.007, 10.018, 0.0], [4.007, 2.004, 0.0], [4.007, 6.011, 0.0], [2.004, 6.011, 1.417], [2.004, 10.018, 1.417], [2.004, 2.004, 1.417], [6.011, 6.011, 1.417], [6.011, 10.018, 1.417], [6.011, 2.004, 1.417], [2.004, 8.014, 2.834], [2.004, 12.022, 2.834], [2.004, 4.007, 2.834], [6.011, 8.014, 2.834], [6.011, 12.022, 2.834], [6.011, 4.007, 2.834], [4.007, 4.007, 4.25], [4.007, 8.014, 4.25], [4.007, 0.0, 4.25], [0.0, 4.007, 4.25], [0.0, 8.014, 4.25], [0.0, 0.0, 4.25], [4.015, 6.006, 5.671], [4.003, 10.013, 5.655], [4.005, 2.012, 5.657], [-0.012, 6.012, 5.687], [-0.013, 10.014, 5.669], [0.011, 2.008, 5.67], [6.009, 2.019, 7.062], [2.002, 10.023, 7.065], [5.994, 9.977, 7.083], [2.018, 2.024, 7.088], [2.012, 6.008, 7.078], [5.999, 6.011, 7.123], [5.982, 12.019, 8.437], [2.02, 0.006, 8.479], [1.995, 8.018, 8.483], [6.062, 3.987, 8.54], [2.05, 4.025, 8.531], [5.934, 8.005, 8.561], [7.988, 11.951, 9.838], [0.003, 8.036, 9.892], [4.03, 0.025, 9.908], [4.055, 3.993, 9.956], [0.056, 3.952, 9.977], [3.911, 8.087, 10.01], [7.708, 10.029, 11.2], [0.346, 1.885, 11.279], [0.023, 5.992, 11.333], [4.185, 1.967, 11.348], [4.063, 6.042, 11.362], [3.597, 10.142, 11.416], [1.534, 10.381, 12.823], [2.354, 1.415, 12.87], [6.067, 6.644, 13.008], [2.035, 5.721, 13.084], [1.92, 8.185, 13.236], [5.872, 8.868, 13.372], [5.69, 2.885, 13.411], [1.581, 3.425, 13.584], [7.756, 2.022, 13.732], [3.986, 9.975, 13.987], [0.236, 11.816, 14.036], [7.977, 6.082, 14.224], [4.214, 6.007, 14.217], [7.924, 8.48, 14.305], [3.822, 0.31, 14.232], [3.744, 3.675, 14.333], [6.557, 4.394, 14.953], [6.493, 10.709, 15.078], [2.63, 7.502, 15.216], [5.432, 1.616, 15.376], [5.434, 7.872, 15.506], [1.424, 10.38, 15.576], [1.383, 4.63, 15.598], [3.988, 11.396, 16.337], [4.096, 5.45, 16.434], [8.021, 0.73, 16.257], [7.958, 6.782, 16.462], [7.78, 9.098, 16.558], [7.868, 3.024, 16.346], [3.756, 9.151, 16.471], [3.878, 3.09, 16.536], [2.081, 0.178, 17.292], [2.137, 6.162, 17.42], [6.123, 0.019, 17.309], [6.096, 6.033, 17.465], [5.866, 9.732, 17.597], [5.947, 3.707, 17.552], [1.84, 8.461, 17.629], [1.891, 2.485, 17.51], [0.527, 10.786, 18.264], [0.546, 4.751, 18.27], [4.526, 1.427, 18.205], [4.525, 7.488, 18.328], [7.293, 7.711, 18.998], [7.375, 1.665, 18.868], [3.326, 10.48, 18.91], [3.32, 4.491, 18.958], [5.976, 11.487, 19.684], [5.956, 5.462, 19.74], [1.977, 0.716, 19.65], [1.936, 6.699, 19.758], [1.783, 9.023, 19.87], [1.772, 3.013, 19.803], [5.757, 9.193, 19.893], [5.82, 3.128, 19.802], [4.05, 0.1, 20.642], [4.009, 6.066, 20.733], [8.069, 0.076, 20.645], [8.008, 6.106, 20.732], [7.902, 9.77, 20.793], [7.894, 3.744, 20.793], [3.855, 8.432, 20.831], [3.911, 2.422, 20.75]]}, "structure_relaxed_in_r2scan": {"lattice_angstrom": [[8.015, 0.0, 0.0], [0.0, 12.022, 0.0], [-2.262, -3.943, 37.498]], "species": ["Ru", "Ru", "Ru", "Ru", "Ru", "Ru", "Ru", "Ru", "Ru", "Ru", "Ru", "Ru", "P", "P", "P", "P", "P", "P", "P", "P", "Ru", "Ru", "Ru", "Ru", "Se", "Se", "Se", "Se", "Se", "Se", "Zn", "Zn", "Zn", "Zn", "Zn", "Zn", "Se", "Se", "Se", "Se", "Se", "Se", "Zn", "Zn", "Zn", "Zn", "Zn", "Zn", "Se", "Se", "Se", "Se", "Se", "Se", "Zn", "Zn", "Zn", "Zn", "Zn", "Zn", "Se", "Se", "Se", "Se", "Se", "Se", "Zn", "Zn", "Zn", "Zn", "Zn", "Zn", "Se", "Se", "Se", "Se", "Se", "Se", "Zn", "Zn", "Zn", "Zn", "Zn", "Zn", "Se", "Se", "Se", "Se", "Se", "Se", "Zn", "Zn", "Zn", "Zn", "Zn", "Zn", "Se", "Se", "Se", "Se", "Se", "Se", "Zn", "Zn", "Zn", "Zn", "Zn", "Zn", "Se", "Se", "Se", "Se", "Se", "Se", "Zn", "Zn", "Zn", "Zn", "Zn", "Zn", "Se", "Se", "Se", "Se", "Se", "Se", "Ru", "Ru", "Ru", "Ru", "P", "P", "P", "P", "Ru", "Ru", "P", "P", "P", "Ru", "P", "Ru", "Ru", "Ru", "Ru", "Ru", "Ru", "Ru", "Ru", "Ru", "Ru", "Ru", "Ru", "P", "P", "P", "P", "P", "P", "P", "P", "Ru", "Ru", "Ru", "Ru", "Ru", "Ru", "Ru", "Ru", "Ru", "Ru", "Ru", "Ru", "Ru", "Ru", "Ru", "Ru", "P", "P", "P", "P", "P", "P", "P", "P", "Ru", "Ru", "Ru", "Ru"], "cartesian_positions_angstrom": [[4.704, 2.542, -15.903], [0.699, 5.491, -15.919], [4.671, 8.504, -15.836], [0.656, 11.522, -15.83], [3.597, 5.891, -15.339], [7.605, 2.128, -15.341], [3.532, 11.857, -15.275], [7.54, 8.176, -15.284], [6.184, 4.626, -14.621], [2.173, 3.399, -14.622], [6.15, 10.633, -14.627], [2.144, 9.406, -14.623], [1.84, 1.088, -14.263], [5.845, 6.934, -14.268], [5.942, 0.938, -14.267], [1.937, 7.08, -14.267], [4.25, 3.861, -13.774], [0.247, 4.168, -13.775], [4.205, 9.923, -13.735], [0.194, 10.114, -13.74], [3.967, 1.68, -13.36], [7.975, 6.345, -13.363], [7.935, 0.324, -13.211], [3.929, 7.693, -13.209], [-0.021, 2.164, -11.478], [3.99, 5.852, -11.478], [8.018, 10.414, -11.38], [4.01, 9.624, -11.378], [3.994, 1.668, -11.035], [-0.01, 6.348, -11.038], [1.845, 2.016, -9.931], [5.857, 5.999, -9.932], [2.0, 10.045, -9.966], [6.009, 9.993, -9.967], [2.139, 6.02, -9.918], [6.145, 1.995, -9.917], [1.994, 4.014, -8.499], [6.002, 4.002, -8.5], [1.984, 12.01, -8.498], [5.992, 8.027, -8.499], [2.017, 8.056, -8.507], [6.023, 11.981, -8.507], [-0.009, 4.025, -7.088], [3.998, 3.99, -7.088], [4.007, 0.007, -7.1], [8.015, 8.008, -7.101], [8.008, 11.985, -7.064], [4.002, 8.052, -7.065], [4.006, 1.997, -5.666], [4.005, 6.017, -5.679], [4.006, 10.042, -5.653], [-0.003, 1.998, -5.679], [-0.001, 6.018, -5.665], [-0.002, 9.994, -5.654], [6.011, 10.018, -4.25], [6.011, 2.004, -4.25], [6.011, 6.011, -4.25], [2.004, 10.018, -4.25], [2.004, 2.004, -4.25], [2.004, 6.011, -4.25], [6.011, 12.022, -2.834], [6.011, 4.007, -2.834], [6.011, 8.014, -2.834], [2.004, 12.022, -2.834], [2.004, 4.007, -2.834], [2.004, 8.014, -2.834], [0.0, 8.014, -1.417], [0.0, 0.0, -1.417], [0.0, 4.007, -1.417], [4.007, 8.014, -1.417], [4.007, 0.0, -1.417], [4.007, 4.007, -1.417], [0.0, 10.018, 0.0], [0.0, 2.004, 0.0], [0.0, 6.011, 0.0], [4.007, 10.018, 0.0], [4.007, 2.004, 0.0], [4.007, 6.011, 0.0], [2.004, 6.011, 1.417], [2.004, 10.018, 1.417], [2.004, 2.004, 1.417], [6.011, 6.011, 1.417], [6.011, 10.018, 1.417], [6.011, 2.004, 1.417], [2.004, 8.014, 2.834], [2.004, 12.022, 2.834], [2.004, 4.007, 2.834], [6.011, 8.014, 2.834], [6.011, 12.022, 2.834], [6.011, 4.007, 2.834], [4.007, 4.007, 4.25], [4.007, 8.014, 4.25], [4.007, 0.0, 4.25], [0.0, 4.007, 4.25], [0.0, 8.014, 4.25], [0.0, 0.0, 4.25], [4.02, 6.008, 5.672], [4.005, 10.014, 5.657], [4.009, 2.014, 5.656], [-0.004, 6.013, 5.685], [-0.011, 10.015, 5.671], [0.013, 2.009, 5.671], [6.01, 2.026, 7.063], [2.004, 10.024, 7.068], [5.996, 9.978, 7.088], [2.021, 2.042, 7.088], [2.016, 6.016, 7.083], [6.007, 6.014, 7.122], [5.979, 12.026, 8.442], [2.018, 0.018, 8.466], [1.996, 8.026, 8.491], [6.071, 3.99, 8.531], [2.059, 4.034, 8.535], [5.944, 8.009, 8.553], [7.993, 11.968, 9.828], [0.006, 8.075, 9.902], [4.014, 0.019, 9.898], [4.066, 3.989, 9.954], [0.059, 3.954, 9.98], [3.926, 8.068, 10.008], [7.68, 10.063, 11.201], [0.368, 1.897, 11.281], [-0.002, 6.011, 11.312], [4.279, 1.977, 11.334], [4.068, 6.028, 11.362], [3.608, 10.116, 11.403], [1.565, 10.304, 12.832], [2.437, 1.403, 12.858], [6.065, 6.619, 13.028], [2.032, 5.698, 13.056], [1.804, 8.139, 13.238], [5.821, 8.824, 13.394], [5.744, 2.9, 13.434], [1.634, 3.413, 13.496], [7.821, 2.051, 13.75], [3.994, 10.013, 13.994], [0.305, 11.873, 13.993], [8.003, 6.04, 14.208], [4.18, 5.974, 14.212], [7.841, 8.468, 14.334], [3.887, 0.36, 14.279], [3.768, 3.688, 14.315], [6.569, 4.376, 14.989], [6.539, 10.848, 15.008], [2.625, 7.504, 15.18], [5.496, 1.698, 15.42], [5.373, 7.734, 15.546], [1.332, 10.424, 15.581], [1.383, 4.551, 15.599], [3.982, 11.378, 16.338], [4.045, 5.43, 16.462], [8.016, 0.733, 16.295], [7.988, 6.719, 16.457], [7.774, 9.064, 16.561], [7.843, 3.014, 16.401], [3.762, 9.142, 16.414], [3.824, 3.07, 16.517], [2.068, 0.12, 17.319], [2.077, 6.087, 17.416], [6.095, 0.032, 17.288], [6.071, 6.064, 17.426], [5.86, 9.736, 17.551], [5.879, 3.71, 17.556], [1.836, 8.416, 17.577], [1.894, 2.419, 17.536], [0.489, 10.729, 18.274], [0.495, 4.626, 18.262], [4.496, 1.428, 18.247], [4.491, 7.532, 18.286], [7.335, 7.81, 18.921], [7.366, 1.735, 18.864], [3.327, 10.41, 18.887], [3.354, 4.34, 18.92], [5.989, 11.497, 19.664], [5.972, 5.486, 19.688], [1.987, 0.669, 19.664], [1.967, 6.651, 19.7], [1.741, 8.98, 19.843], [1.732, 2.968, 19.817], [5.738, 9.198, 19.85], [5.758, 3.15, 19.811], [4.055, 0.035, 20.676], [4.009, 6.025, 20.694], [8.065, 0.102, 20.677], [8.013, 6.125, 20.695], [7.879, 9.801, 20.793], [7.853, 3.76, 20.794], [3.834, 8.401, 20.799], [3.878, 2.358, 20.789]]}}, {"contact_face": "(001)", "contact_strains_percent": [3.8, 2.8], "area_angstrom2": 96.3, "formula": "P32Ru58Se54Zn48", "electron_barrier_eV": 1.16, "hole_barrier_eV": 1.13, "interface_energy_J_per_m2": 1.21, "rough_electron_barriers_at_the_semiconductors_upper_and_lower_faces_from_the_field_in_its_middle_eV": [1.33, 0.99], "k_mesh": [4, 2, 1], "largest_force_eV_per_angstrom": 0.097, "relaxation_settled": true, "thickest_mixed_layer_angstrom": 0.0, "contact_atoms": 90, "contact_atoms_over_3.6_angstrom_from_the_semiconductors": 68, "structure_from_the_learned_potential": {"lattice_angstrom": [[8.015, 0.0, 0.0], [0.0, 12.022, 0.0], [3.996, 2.546, 37.859]], "species": ["Ru", "Ru", "Ru", "Ru", "P", "P", "P", "P", "Ru", "Ru", "Ru", "Ru", "Ru", "Ru", "P", "P", "P", "P", "Ru", "Ru", "Se", "Se", "Se", "Se", "Se", "Se", "Zn", "Zn", "Zn", "Zn", "Zn", "Zn", "Se", "Se", "Se", "Se", "Se", "Se", "Zn", "Zn", "Zn", "Zn", "Zn", "Zn", "Se", "Se", "Se", "Se", "Se", "Se", "Zn", "Zn", "Zn", "Zn", "Zn", "Zn", "Se", "Se", "Se", "Se", "Se", "Se", "Zn", "Zn", "Zn", "Zn", "Zn", "Zn", "Se", "Se", "Se", "Se", "Se", "Se", "Zn", "Zn", "Zn", "Zn", "Zn", "Zn", "Se", "Se", "Se", "Se", "Se", "Se", "Zn", "Zn", "Zn", "Zn", "Zn", "Zn", "Se", "Se", "Se", "Se", "Se", "Se", "Zn", "Zn", "Zn", "Zn", "Zn", "Zn", "Se", "Se", "Se", "Se", "Se", "Se", "Zn", "Zn", "Zn", "Zn", "Zn", "Se", "Se", "Se", "Se", "Se", "Zn", "Se", "Ru", "Ru", "Ru", "P", "P", "Ru", "P", "Ru", "Ru", "Ru", "P", "Ru", "Ru", "Ru", "Ru", "P", "P", "P", "P", "Ru", "Ru", "Ru", "Ru", "Ru", "Ru", "Ru", "P", "P", "P", "P", "Ru", "Ru", "Ru", "Ru", "Ru", "Ru", "Ru", "Ru", "P", "P", "P", "P", "Ru", "Ru", "Ru", "Ru", "Ru", "Ru", "Ru", "Ru", "P", "P", "P", "P", "Ru", "Ru", "Ru", "Ru", "Ru", "Ru", "Ru", "Ru", "P", "P", "P", "P", "Ru", "Ru", "Ru", "Ru"], "cartesian_positions_angstrom": [[3.993, 5.829, -15.033], [-0.004, 5.837, -15.04], [-0.002, 0.044, -15.039], [3.997, 12.062, -15.036], [2.003, 10.104, -14.503], [6.008, 10.1, -14.496], [2.008, 4.292, -14.372], [6.011, 4.287, -14.363], [6.006, 7.777, -14.355], [1.999, 7.779, -14.356], [6.008, 1.945, -14.264], [2.001, 1.95, -14.268], [8.014, 9.568, -13.526], [4.005, 9.566, -13.522], [4.002, 1.4, -13.283], [-0.001, 1.404, -13.283], [-0.004, 7.274, -13.289], [4.001, 7.273, -13.288], [4.011, 3.769, -13.196], [8.018, 3.773, -13.202], [0.0, 5.655, -11.509], [4.008, 5.653, -11.507], [8.011, 10.51, -11.302], [4.003, 10.508, -11.3], [4.007, 2.218, -11.108], [0.0, 2.225, -11.109], [6.009, 5.926, -10.028], [2.001, 5.926, -10.028], [6.008, 10.055, -10.048], [1.998, 10.054, -10.048], [6.01, 1.969, -9.717], [2.001, 1.97, -9.716], [6.012, 7.978, -8.675], [2.004, 7.978, -8.675], [6.012, 4.043, -8.452], [2.005, 4.043, -8.451], [6.013, 11.977, -8.421], [2.005, 11.977, -8.421], [4.008, 7.996, -7.2], [8.016, 7.996, -7.2], [0.001, 4.039, -7.02], [4.008, 4.039, -7.02], [4.009, -0.008, -7.022], [0.002, -0.008, -7.021], [4.007, 2.017, -5.655], [4.007, 6.056, -5.681], [4.007, 9.966, -5.7], [-0.0, 2.017, -5.655], [-0.0, 6.056, -5.681], [-0.0, 9.966, -5.699], [6.011, 10.018, -4.25], [6.011, 2.004, -4.25], [6.011, 6.011, -4.25], [2.004, 10.018, -4.25], [2.004, 2.004, -4.25], [2.004, 6.011, -4.25], [6.011, 12.022, -2.834], [6.011, 4.007, -2.834], [6.011, 8.014, -2.834], [2.004, 12.022, -2.834], [2.004, 4.007, -2.834], [2.004, 8.014, -2.834], [0.0, 8.014, -1.417], [0.0, 0.0, -1.417], [0.0, 4.007, -1.417], [4.007, 8.014, -1.417], [4.007, 0.0, -1.417], [4.007, 4.007, -1.417], [0.0, 10.018, 0.0], [0.0, 2.004, 0.0], [0.0, 6.011, 0.0], [4.007, 10.018, 0.0], [4.007, 2.004, 0.0], [4.007, 6.011, 0.0], [2.004, 6.011, 1.417], [2.004, 10.018, 1.417], [2.004, 2.004, 1.417], [6.011, 6.011, 1.417], [6.011, 10.018, 1.417], [6.011, 2.004, 1.417], [2.004, 8.014, 2.834], [2.004, 12.022, 2.834], [2.004, 4.007, 2.834], [6.011, 8.014, 2.834], [6.011, 12.022, 2.834], [6.011, 4.007, 2.834], [4.007, 4.007, 4.25], [4.007, 8.014, 4.25], [4.007, 0.0, 4.25], [0.0, 4.007, 4.25], [0.0, 8.014, 4.25], [0.0, 0.0, 4.25], [3.997, 6.019, 5.654], [3.987, 10.015, 5.689], [4.015, 1.995, 5.68], [-0.013, 6.031, 5.636], [-0.038, 10.014, 5.686], [0.022, 1.987, 5.656], [1.978, 5.982, 7.039], [5.996, 6.003, 7.065], [6.037, 2.057, 7.091], [1.97, 10.031, 7.092], [2.005, 1.987, 7.106], [5.978, 10.016, 7.128], [6.35, 4.065, 8.428], [1.987, 7.973, 8.476], [2.005, 4.017, 8.492], [5.982, 12.019, 8.532], [1.952, 11.998, 8.563], [5.967, 8.014, 8.598], [4.238, 3.926, 9.362], [0.032, 7.994, 9.912], [3.99, 0.026, 9.963], [3.91, 8.026, 9.979], [7.959, 0.049, 10.039], [7.505, 2.227, 11.025], [3.789, 2.21, 11.06], [3.985, 5.785, 11.217], [7.959, 5.788, 11.218], [0.094, 9.97, 11.405], [1.592, 3.344, 10.966], [3.81, 10.052, 11.443], [1.992, 5.196, 12.837], [5.961, 5.19, 12.897], [1.903, 11.059, 12.964], [8.009, 6.777, 13.296], [0.066, 0.645, 13.357], [7.965, 2.978, 13.403], [3.99, 6.857, 13.414], [3.946, 2.943, 13.441], [8.018, 9.034, 13.664], [4.018, 9.108, 13.7], [3.873, 0.57, 13.704], [5.976, 1.2, 14.358], [6.007, 7.261, 14.533], [1.983, 7.307, 14.536], [1.949, 1.321, 14.525], [1.958, 3.645, 14.485], [5.96, 3.533, 14.474], [6.048, 9.571, 14.693], [1.988, 9.624, 14.74], [8.002, 5.23, 14.9], [3.97, 5.223, 14.916], [8.08, 11.378, 15.196], [7.995, 8.148, 16.334], [7.943, 2.126, 16.175], [4.007, 8.172, 16.331], [4.013, 2.14, 16.198], [6.0, 0.495, 16.508], [5.997, 6.431, 16.603], [1.985, 0.437, 16.601], [1.982, 6.436, 16.592], [6.058, 10.212, 16.863], [5.992, 4.139, 16.682], [1.954, 10.155, 16.937], [1.975, 4.153, 16.72], [7.994, 11.934, 17.869], [7.988, 5.829, 17.803], [4.001, 11.962, 17.795], [3.993, 5.828, 17.799], [7.98, 9.64, 18.038], [7.983, 3.542, 17.952], [4.027, 9.68, 18.011], [3.992, 3.557, 17.967], [5.973, 1.943, 18.283], [5.991, 7.83, 18.359], [2.002, 1.946, 18.308], [1.992, 7.787, 18.377], [5.988, 10.955, 19.644], [5.994, 4.931, 19.732], [1.998, 10.979, 19.654], [1.989, 4.938, 19.728], [8.002, 0.648, 19.98], [8.005, 6.582, 19.927], [3.99, 0.613, 19.927], [3.986, 6.593, 19.923], [8.004, 8.876, 20.124], [8.0, 2.921, 20.111], [3.989, 8.893, 20.104], [3.988, 2.892, 20.114], [5.992, 1.234, 21.188], [5.994, 7.222, 21.197], [1.991, 1.243, 21.202], [1.992, 7.225, 21.213], [5.994, 9.527, 21.399], [5.994, 3.524, 21.522], [1.993, 9.534, 21.396], [1.991, 3.531, 21.521], [8.0, 11.17, 21.678], [8.002, 5.272, 21.784], [3.994, 11.173, 21.666], [3.994, 5.276, 21.78]]}, "structure_relaxed_in_r2scan": {"lattice_angstrom": [[8.015, 0.0, 0.0], [0.0, 12.022, 0.0], [3.997, 2.489, 37.86]], "species": ["Ru", "Ru", "Ru", "Ru", "P", "P", "P", "P", "Ru", "Ru", "Ru", "Ru", "Ru", "Ru", "P", "P", "P", "P", "Ru", "Ru", "Se", "Se", "Se", "Se", "Se", "Se", "Zn", "Zn", "Zn", "Zn", "Zn", "Zn", "Se", "Se", "Se", "Se", "Se", "Se", "Zn", "Zn", "Zn", "Zn", "Zn", "Zn", "Se", "Se", "Se", "Se", "Se", "Se", "Zn", "Zn", "Zn", "Zn", "Zn", "Zn", "Se", "Se", "Se", "Se", "Se", "Se", "Zn", "Zn", "Zn", "Zn", "Zn", "Zn", "Se", "Se", "Se", "Se", "Se", "Se", "Zn", "Zn", "Zn", "Zn", "Zn", "Zn", "Se", "Se", "Se", "Se", "Se", "Se", "Zn", "Zn", "Zn", "Zn", "Zn", "Zn", "Se", "Se", "Se", "Se", "Se", "Se", "Zn", "Zn", "Zn", "Zn", "Zn", "Zn", "Se", "Se", "Se", "Se", "Se", "Se", "Zn", "Zn", "Zn", "Zn", "Zn", "Se", "Se", "Se", "Se", "Se", "Zn", "Se", "Ru", "Ru", "Ru", "P", "P", "Ru", "P", "Ru", "Ru", "Ru", "P", "Ru", "Ru", "Ru", "Ru", "P", "P", "P", "P", "Ru", "Ru", "Ru", "Ru", "Ru", "Ru", "Ru", "P", "P", "P", "P", "Ru", "Ru", "Ru", "Ru", "Ru", "Ru", "Ru", "Ru", "P", "P", "P", "P", "Ru", "Ru", "Ru", "Ru", "Ru", "Ru", "Ru", "Ru", "P", "P", "P", "P", "Ru", "Ru", "Ru", "Ru", "Ru", "Ru", "Ru", "Ru", "P", "P", "P", "P", "Ru", "Ru", "Ru", "Ru"], "cartesian_positions_angstrom": [[3.989, 5.823, -15.031], [-0.016, 5.837, -15.045], [-0.004, 0.138, -15.082], [4.007, 12.147, -15.073], [2.002, 10.045, -14.55], [5.998, 10.046, -14.549], [2.015, 4.328, -14.368], [6.015, 4.329, -14.367], [6.002, 7.745, -14.338], [1.996, 7.745, -14.338], [6.01, 2.013, -14.304], [2.004, 2.011, -14.307], [8.007, 9.588, -13.567], [4.001, 9.58, -13.554], [4.006, 1.46, -13.315], [0.001, 1.467, -13.317], [-0.007, 7.295, -13.274], [3.999, 7.292, -13.268], [4.018, 3.793, -13.199], [8.025, 3.803, -13.209], [0.002, 5.712, -11.481], [4.009, 5.707, -11.476], [8.013, 10.467, -11.289], [4.005, 10.472, -11.282], [4.01, 2.196, -11.13], [0.003, 2.204, -11.133], [6.014, 5.938, -10.0], [2.004, 5.939, -10.0], [6.01, 9.996, -10.049], [2.001, 9.997, -10.047], [6.015, 1.938, -9.748], [2.005, 1.938, -9.747], [6.011, 7.965, -8.626], [2.004, 7.965, -8.626], [6.012, 4.022, -8.46], [2.004, 4.022, -8.46], [6.012, 11.958, -8.43], [2.003, 11.958, -8.43], [4.008, 7.994, -7.177], [8.015, 7.993, -7.176], [0.001, 4.03, -7.031], [4.008, 4.03, -7.032], [4.008, -0.015, -7.038], [0.0, -0.015, -7.036], [4.007, 2.009, -5.655], [4.007, 6.043, -5.669], [4.007, 9.968, -5.684], [0.0, 2.009, -5.654], [0.0, 6.043, -5.669], [0.0, 9.968, -5.684], [6.011, 10.018, -4.25], [6.011, 2.004, -4.25], [6.011, 6.011, -4.25], [2.004, 10.018, -4.25], [2.004, 2.004, -4.25], [2.004, 6.011, -4.25], [6.011, 12.022, -2.834], [6.011, 4.007, -2.834], [6.011, 8.014, -2.834], [2.004, 12.022, -2.834], [2.004, 4.007, -2.834], [2.004, 8.014, -2.834], [0.0, 8.014, -1.417], [0.0, 0.0, -1.417], [0.0, 4.007, -1.417], [4.007, 8.014, -1.417], [4.007, 0.0, -1.417], [4.007, 4.007, -1.417], [0.0, 10.018, 0.0], [0.0, 2.004, 0.0], [0.0, 6.011, 0.0], [4.007, 10.018, 0.0], [4.007, 2.004, 0.0], [4.007, 6.011, 0.0], [2.004, 6.011, 1.417], [2.004, 10.018, 1.417], [2.004, 2.004, 1.417], [6.011, 6.011, 1.417], [6.011, 10.018, 1.417], [6.011, 2.004, 1.417], [2.004, 8.014, 2.834], [2.004, 12.022, 2.834], [2.004, 4.007, 2.834], [6.011, 8.014, 2.834], [6.011, 12.022, 2.834], [6.011, 4.007, 2.834], [4.007, 4.007, 4.25], [4.007, 8.014, 4.25], [4.007, 0.0, 4.25], [0.0, 4.007, 4.25], [0.0, 8.014, 4.25], [0.0, 0.0, 4.25], [4.012, 6.018, 5.656], [3.991, 10.013, 5.685], [4.003, 1.993, 5.677], [-0.007, 6.03, 5.637], [-0.034, 10.012, 5.685], [0.018, 1.985, 5.653], [1.991, 5.968, 7.035], [6.007, 6.004, 7.078], [6.027, 2.048, 7.078], [1.974, 10.03, 7.09], [1.996, 1.984, 7.114], [5.981, 10.003, 7.131], [6.35, 4.045, 8.415], [1.997, 7.965, 8.458], [1.982, 4.011, 8.487], [5.972, 12.015, 8.527], [1.95, 11.99, 8.564], [5.969, 8.014, 8.61], [4.227, 3.914, 9.329], [0.057, 8.01, 9.904], [3.989, -0.001, 9.972], [3.893, 8.038, 9.988], [7.951, 0.04, 10.025], [7.51, 2.234, 11.01], [3.835, 2.196, 11.062], [4.005, 5.758, 11.177], [7.97, 5.79, 11.222], [0.064, 9.96, 11.417], [1.643, 3.276, 11.009], [3.741, 10.044, 11.465], [2.004, 5.205, 12.83], [5.963, 5.236, 12.883], [1.821, 11.012, 12.94], [7.997, 6.813, 13.31], [0.086, 0.637, 13.318], [7.983, 2.984, 13.398], [3.971, 6.858, 13.388], [3.973, 3.003, 13.46], [7.977, 9.055, 13.699], [3.995, 9.071, 13.712], [3.939, 0.645, 13.737], [6.026, 1.246, 14.364], [6.002, 7.261, 14.545], [1.962, 7.282, 14.536], [1.97, 1.337, 14.493], [1.952, 3.655, 14.474], [5.998, 3.574, 14.449], [5.988, 9.549, 14.732], [1.97, 9.609, 14.752], [8.002, 5.231, 14.89], [3.968, 5.25, 14.922], [8.095, 11.431, 15.193], [7.983, 8.187, 16.356], [7.984, 2.178, 16.167], [4.001, 8.21, 16.362], [4.019, 2.16, 16.186], [6.006, 0.516, 16.498], [5.987, 6.443, 16.61], [1.992, 0.462, 16.572], [1.995, 6.454, 16.597], [6.069, 10.253, 16.88], [5.999, 4.153, 16.666], [1.94, 10.181, 16.954], [1.982, 4.162, 16.702], [8.017, 11.97, 17.859], [7.998, 5.849, 17.783], [4.003, 12.003, 17.789], [3.992, 5.836, 17.786], [7.976, 9.674, 18.06], [7.995, 3.566, 17.95], [4.026, 9.72, 18.018], [4.0, 3.558, 17.955], [5.981, 1.973, 18.281], [5.993, 7.794, 18.393], [2.009, 1.979, 18.297], [1.986, 7.784, 18.393], [5.994, 10.945, 19.63], [5.991, 4.907, 19.712], [1.998, 10.96, 19.643], [1.99, 4.898, 19.715], [7.997, 0.627, 19.994], [8.0, 6.587, 19.916], [3.997, 0.586, 19.944], [3.99, 6.595, 19.916], [8.005, 8.88, 20.141], [7.999, 2.899, 20.102], [3.989, 8.897, 20.108], [3.996, 2.873, 20.102], [5.994, 1.225, 21.182], [5.988, 7.238, 21.165], [1.993, 1.229, 21.183], [1.996, 7.237, 21.166], [5.993, 9.528, 21.392], [5.998, 3.504, 21.521], [1.995, 9.53, 21.391], [1.99, 3.504, 21.525], [8.0, 11.157, 21.671], [8.0, 5.32, 21.765], [3.995, 11.158, 21.664], [3.993, 5.324, 21.768]]}}, {"contact_face": "(001)", "contact_strains_percent": [-2.1, -3.0], "area_angstrom2": 64.2, "formula": "P31Ru58Se36Zn31", "electron_barrier_eV": 1.32, "hole_barrier_eV": 0.97, "interface_energy_J_per_m2": 1.11, "rough_electron_barriers_at_the_semiconductors_upper_and_lower_faces_from_the_field_in_its_middle_eV": [1.76, 0.88], "k_mesh": [6, 2, 1], "largest_force_eV_per_angstrom": 0.03, "relaxation_settled": true, "thickest_mixed_layer_angstrom": 0.0, "contact_atoms": 89, "contact_atoms_over_3.6_angstrom_from_the_semiconductors": 72, "structure_from_the_learned_potential": {"lattice_angstrom": [[4.007, 4.007, 0.0], [-8.015, 8.015, 0.0], [-2.228, 5.704, 42.814]], "species": ["Ru", "Ru", "Ru", "P", "P", "P", "Ru", "Ru", "Ru", "Ru", "P", "Ru", "P", "P", "Ru", "Ru", "Se", "Se", "Se", "Se", "Zn", "Zn", "Zn", "Zn", "Se", "Se", "Se", "Se", "Zn", "Zn", "Zn", "Zn", "Se", "Se", "Se", "Se", "Zn", "Zn", "Zn", "Zn", "Se", "Se", "Se", "Se", "Zn", "Zn", "Zn", "Zn", "Se", "Se", "Se", "Se", "Zn", "Zn", "Zn", "Zn", "Se", "Se", "Se", "Se", "Zn", "Zn", "Zn", "Zn", "Se", "Se", "Se", "Se", "Zn", "Zn", "Zn", "Zn", "Se", "Se", "Se", "Se", "Zn", "Zn", "Zn", "Se", "Se", "Se", "Se", "P", "Ru", "Ru", "Ru", "Ru", "P", "P", "P", "Ru", "Ru", "Ru", "Ru", "Ru", "P", "P", "P", "Ru", "Ru", "Ru", "Ru", "Ru", "Ru", "P", "P", "P", "Ru", "Ru", "Ru", "Ru", "Ru", "Ru", "P", "P", "P", "Ru", "Ru", "Ru", "Ru", "Ru", "Ru", "P", "P", "P", "Ru", "Ru", "Ru", "Ru", "Ru", "Ru", "P", "P", "P", "Ru", "Ru", "Ru", "Ru", "Ru", "Ru", "P", "P", "P", "Ru", "Ru", "Ru", "Ru", "Ru", "Ru", "P", "P", "P", "Ru", "Ru", "Ru"], "cartesian_positions_angstrom": [[3.319, 4.191, -15.488], [-1.997, 9.544, -15.437], [0.804, 7.081, -15.399], [-0.969, 2.759, -15.01], [-3.594, 5.31, -14.948], [-6.343, 7.918, -14.79], [-1.986, 6.878, -14.819], [-4.696, 9.562, -14.752], [0.631, 4.36, -14.764], [0.682, 1.806, -13.777], [-0.28, 6.028, -13.626], [-4.47, 7.064, -13.669], [2.279, 3.346, -13.602], [-2.911, 8.748, -13.446], [-0.67, 8.398, -13.078], [-3.665, 11.322, -12.906], [0.127, 1.42, -11.434], [-4.203, 6.144, -11.39], [-0.084, 6.505, -11.369], [-3.942, 9.738, -11.02], [-1.91, 1.98, -10.117], [-2.145, 6.087, -10.02], [-6.034, 9.947, -9.876], [-6.022, 6.088, -9.711], [-1.976, 4.01, -8.676], [1.942, 4.038, -8.602], [-1.974, 7.981, -8.453], [-6.0, 8.051, -8.334], [-0.028, 4.03, -7.134], [-3.936, 3.964, -7.117], [3.926, 4.028, -7.078], [-3.957, 8.01, -6.998], [-0.02, 2.036, -5.695], [0.009, 5.997, -5.684], [-3.991, 5.963, -5.677], [-4.013, 10.046, -5.659], [-6.011, 6.011, -4.25], [2.004, 2.004, -4.25], [-2.004, 2.004, -4.25], [-2.004, 6.011, -4.25], [-6.011, 8.014, -2.834], [2.004, 4.007, -2.834], [-2.004, 4.007, -2.834], [-2.004, 8.014, -2.834], [0.0, 8.014, -1.417], [-4.007, 8.014, -1.417], [4.007, 4.007, -1.417], [0.0, 4.007, -1.417], [-4.007, 6.011, 0.0], [-4.007, 10.018, 0.0], [0.0, 2.004, 0.0], [0.0, 6.011, 0.0], [-2.004, 2.004, 1.417], [-2.004, 6.011, 1.417], [-2.004, 10.018, 1.417], [2.004, 2.004, 1.417], [-2.004, 4.007, 2.834], [-2.004, 8.014, 2.834], [-6.011, 8.014, 2.834], [2.004, 4.007, 2.834], [4.007, 4.007, 4.25], [0.0, 4.007, 4.25], [0.0, 8.014, 4.25], [-4.007, 8.014, 4.25], [-0.012, 2.002, 5.683], [0.056, 6.007, 5.654], [-4.028, 6.011, 5.638], [-4.04, 10.021, 5.668], [-1.983, 5.885, 6.984], [-6.033, 6.012, 7.044], [1.975, 2.13, 7.126], [2.025, 5.996, 7.215], [-2.052, 7.945, 8.383], [-1.909, 4.055, 8.506], [-6.004, 8.022, 8.482], [1.87, 4.002, 8.669], [-4.02, 4.073, 9.633], [-4.065, 11.892, 9.759], [-3.976, 7.995, 9.844], [-4.322, 5.993, 11.214], [0.857, 6.414, 11.289], [-3.794, 9.852, 11.399], [0.459, 1.394, 11.768], [-1.789, 4.12, 11.94], [-5.874, 5.921, 13.156], [-5.541, 8.881, 13.176], [-2.824, 5.901, 13.167], [-0.132, 3.311, 13.338], [-3.265, 8.205, 13.501], [2.19, 3.067, 13.684], [-0.555, 5.646, 13.699], [-2.928, 3.185, 13.731], [-0.222, 0.58, 13.926], [-1.468, 7.517, 14.876], [-4.009, 10.036, 14.975], [1.265, 4.788, 15.032], [-6.466, 7.621, 15.006], [-3.833, 4.987, 15.04], [-1.142, 2.355, 15.151], [-4.282, 7.212, 15.317], [-1.493, 4.692, 15.541], [1.301, 2.094, 15.582], [3.262, 4.033, 16.763], [0.563, 6.786, 16.773], [-2.062, 9.436, 16.836], [0.87, 4.358, 17.195], [-1.798, 7.076, 17.11], [-4.442, 9.697, 17.169], [-0.71, 2.768, 17.35], [-3.383, 5.494, 17.287], [-6.029, 8.113, 17.268], [1.756, 2.543, 18.498], [-0.936, 5.256, 18.479], [-3.579, 7.929, 18.518], [0.172, 0.972, 18.696], [-2.504, 3.672, 18.7], [-5.149, 6.357, 18.743], [1.818, 5.311, 19.061], [-0.827, 8.006, 19.023], [-3.484, 10.683, 19.044], [-0.186, 3.309, 20.376], [-2.869, 5.965, 20.387], [-5.55, 8.619, 20.387], [2.164, 2.982, 20.696], [-0.506, 5.664, 20.68], [-3.178, 8.321, 20.71], [-0.271, 0.564, 20.896], [-2.928, 3.228, 20.893], [-5.605, 5.886, 20.918], [1.293, 4.795, 22.088], [-1.369, 7.449, 22.094], [-4.051, 10.131, 22.062], [-1.131, 2.364, 22.297], [-3.803, 5.026, 22.306], [-6.482, 7.698, 22.301], [1.214, 2.042, 22.611], [-1.451, 4.71, 22.588], [-4.118, 7.377, 22.616], [3.293, 4.123, 23.892], [0.608, 6.764, 23.945], [-2.045, 9.45, 23.911], [0.92, 4.432, 24.293], [-1.717, 7.084, 24.306], [-4.44, 9.742, 24.243], [-0.671, 2.855, 24.492], [-3.293, 5.498, 24.495], [-6.014, 8.164, 24.483], [1.794, 2.633, 25.593], [-0.839, 5.3, 25.723], [-3.545, 7.949, 25.601], [0.213, 1.032, 25.818], [-2.452, 3.709, 25.883], [-5.143, 6.376, 25.843], [1.854, 5.332, 26.258], [-0.826, 8.041, 26.263], [-3.538, 10.637, 26.16]]}, "structure_relaxed_in_r2scan": {"lattice_angstrom": [[4.007, 4.007, 0.0], [-8.015, 8.015, 0.0], [-2.198, 5.691, 42.887]], "species": ["Ru", "Ru", "Ru", "P", "P", "P", "Ru", "Ru", "Ru", "Ru", "P", "Ru", "P", "P", "Ru", "Ru", "Se", "Se", "Se", "Se", "Zn", "Zn", "Zn", "Zn", "Se", "Se", "Se", "Se", "Zn", "Zn", "Zn", "Zn", "Se", "Se", "Se", "Se", "Zn", "Zn", "Zn", "Zn", "Se", "Se", "Se", "Se", "Zn", "Zn", "Zn", "Zn", "Se", "Se", "Se", "Se", "Zn", "Zn", "Zn", "Zn", "Se", "Se", "Se", "Se", "Zn", "Zn", "Zn", "Zn", "Se", "Se", "Se", "Se", "Zn", "Zn", "Zn", "Zn", "Se", "Se", "Se", "Se", "Zn", "Zn", "Zn", "Se", "Se", "Se", "Se", "P", "Ru", "Ru", "Ru", "Ru", "P", "P", "P", "Ru", "Ru", "Ru", "Ru", "Ru", "P", "P", "P", "Ru", "Ru", "Ru", "Ru", "Ru", "Ru", "P", "P", "P", "Ru", "Ru", "Ru", "Ru", "Ru", "Ru", "P", "P", "P", "Ru", "Ru", "Ru", "Ru", "Ru", "Ru", "P", "P", "P", "Ru", "Ru", "Ru", "Ru", "Ru", "Ru", "P", "P", "P", "Ru", "Ru", "Ru", "Ru", "Ru", "Ru", "P", "P", "P", "Ru", "Ru", "Ru", "Ru", "Ru", "Ru", "P", "P", "P", "Ru", "Ru", "Ru"], "cartesian_positions_angstrom": [[3.297, 4.182, -15.445], [-1.96, 9.603, -15.352], [0.768, 7.05, -15.374], [-1.01, 2.76, -14.949], [-3.571, 5.302, -14.912], [-6.332, 7.948, -14.814], [-2.002, 6.932, -14.815], [-4.701, 9.574, -14.765], [0.619, 4.338, -14.734], [0.664, 1.8, -13.78], [-0.335, 5.999, -13.631], [-4.454, 7.101, -13.64], [2.265, 3.338, -13.56], [-2.919, 8.825, -13.36], [-0.682, 8.411, -13.08], [-3.656, 11.291, -12.92], [0.148, 1.38, -11.426], [-4.192, 6.153, -11.374], [-0.068, 6.505, -11.371], [-3.951, 9.753, -10.982], [-1.888, 1.964, -10.123], [-2.122, 6.091, -10.026], [-6.054, 9.961, -9.856], [-6.007, 6.076, -9.695], [-1.975, 4.004, -8.684], [1.941, 4.044, -8.582], [-1.972, 7.972, -8.439], [-6.001, 8.05, -8.329], [-0.04, 4.033, -7.131], [-3.928, 3.96, -7.122], [3.927, 4.024, -7.076], [-3.956, 8.01, -6.992], [-0.02, 2.037, -5.694], [0.009, 5.998, -5.682], [-3.99, 5.959, -5.676], [-4.013, 10.044, -5.654], [-6.011, 6.011, -4.25], [2.004, 2.004, -4.25], [-2.004, 2.004, -4.25], [-2.004, 6.011, -4.25], [-6.011, 8.014, -2.834], [2.004, 4.007, -2.834], [-2.004, 4.007, -2.834], [-2.004, 8.014, -2.834], [0.0, 8.014, -1.417], [-4.007, 8.014, -1.417], [4.007, 4.007, -1.417], [0.0, 4.007, -1.417], [-4.007, 6.011, 0.0], [-4.007, 10.018, 0.0], [0.0, 2.004, 0.0], [0.0, 6.011, 0.0], [-2.004, 2.004, 1.417], [-2.004, 6.011, 1.417], [-2.004, 10.018, 1.417], [2.004, 2.004, 1.417], [-2.004, 4.007, 2.834], [-2.004, 8.014, 2.834], [-6.011, 8.014, 2.834], [2.004, 4.007, 2.834], [4.007, 4.007, 4.25], [0.0, 4.007, 4.25], [0.0, 8.014, 4.25], [-4.007, 8.014, 4.25], [-0.016, 2.004, 5.672], [0.052, 6.008, 5.645], [-4.034, 6.015, 5.629], [-4.041, 10.026, 5.664], [-1.99, 5.888, 6.966], [-6.032, 6.025, 7.038], [1.969, 2.152, 7.106], [2.021, 5.997, 7.192], [-2.047, 7.953, 8.366], [-1.909, 4.058, 8.486], [-6.009, 8.047, 8.464], [1.858, 4.014, 8.652], [-4.024, 4.098, 9.623], [-4.07, 11.883, 9.73], [-3.978, 8.033, 9.824], [-4.316, 6.035, 11.212], [0.912, 6.458, 11.278], [-3.762, 9.892, 11.374], [0.474, 1.424, 11.766], [-1.746, 4.163, 11.929], [-5.794, 5.935, 13.242], [-5.496, 8.89, 13.135], [-2.806, 5.907, 13.143], [-0.099, 3.349, 13.336], [-3.214, 8.235, 13.501], [2.23, 3.069, 13.658], [-0.527, 5.661, 13.696], [-2.906, 3.193, 13.748], [-0.204, 0.598, 13.909], [-1.448, 7.511, 14.87], [-3.992, 10.055, 14.974], [1.296, 4.787, 15.028], [-6.435, 7.629, 14.962], [-3.801, 4.986, 15.021], [-1.113, 2.364, 15.148], [-4.246, 7.23, 15.327], [-1.452, 4.701, 15.534], [1.318, 2.093, 15.56], [3.269, 4.035, 16.78], [0.575, 6.751, 16.782], [-2.034, 9.43, 16.836], [0.883, 4.345, 17.198], [-1.776, 7.066, 17.098], [-4.414, 9.686, 17.158], [-0.692, 2.751, 17.365], [-3.36, 5.482, 17.262], [-6.016, 8.12, 17.226], [1.787, 2.524, 18.524], [-0.932, 5.248, 18.509], [-3.57, 7.91, 18.523], [0.181, 0.969, 18.72], [-2.491, 3.643, 18.713], [-5.139, 6.339, 18.759], [1.842, 5.308, 19.061], [-0.785, 8.025, 19.008], [-3.435, 10.708, 19.013], [-0.212, 3.251, 20.428], [-2.906, 5.902, 20.43], [-5.579, 8.567, 20.444], [2.144, 2.927, 20.742], [-0.539, 5.611, 20.727], [-3.201, 8.266, 20.74], [-0.296, 0.506, 20.917], [-2.962, 3.173, 20.907], [-5.636, 5.832, 20.933], [1.28, 4.758, 22.146], [-1.386, 7.405, 22.148], [-4.062, 10.081, 22.13], [-1.144, 2.326, 22.37], [-3.82, 4.98, 22.378], [-6.492, 7.651, 22.371], [1.162, 1.955, 22.613], [-1.516, 4.624, 22.603], [-4.167, 7.297, 22.622], [3.294, 4.101, 23.99], [0.643, 6.784, 24.033], [-2.041, 9.447, 24.02], [0.938, 4.434, 24.37], [-1.698, 7.076, 24.378], [-4.408, 9.747, 24.343], [-0.632, 2.841, 24.567], [-3.275, 5.502, 24.567], [-5.981, 8.164, 24.552], [1.821, 2.622, 25.716], [-0.821, 5.286, 25.786], [-3.515, 7.945, 25.724], [0.234, 1.034, 25.892], [-2.421, 3.71, 25.962], [-5.115, 6.371, 25.946], [1.892, 5.335, 26.318], [-0.797, 8.034, 26.308], [-3.482, 10.688, 26.239]]}}], "notes_on_the_results": {"notes": ["in cells 1, 2 and 3 the two interfaces together are rich in the semiconductor's anions, as the search could choose among a face's endings and add atoms; a real contact with fewer to draw on could have another barrier", "the search could add or remove atoms at the chemical potentials given, as if from a reservoir, and the interface energy includes what that gained; had the two crystals been their only source, with pure elements left over, the same cells would give 1.80 J/m², or less if those elements reacted in turn", "the calculated gap is 0.2 to 0.4 eV narrower than the measured one"]}, "run_times": ["structure search with the learned potential PET-MAD, 3 runs (156 to 192 atoms): 748 to 913 s each on 16 vCPUs (AMD EPYC).", "r²SCAN relaxation in our DFT code, 3 runs (156 to 192 atoms): 426 to 763 s each on 16 vCPUs (AMD EPYC).", "r²SCAN single point in our DFT code (189 atoms): 549 s on 60 vCPUs (AMD EPYC).", "r²SCAN single point in our DFT code (192 atoms): 184 s on 60 vCPUs (AMD EPYC).", "r²SCAN single point in our DFT code (156 atoms): 506 s on 16 vCPUs (Intel Xeon)."]}